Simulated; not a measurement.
{"formula": "C13H8CuN4O6", "space_group": "P-1", "property": "electric field gradients and quadrupole couplings", "method": {"name": "r²SCAN+rVV10", "program": "dft", "known_error": "In our tests on 74 crystals, none a known magnet or with a U, 83 quadrupole couplings lay typically 10% from the measured ones, but small ones can be far off, and in four salts with nearly degenerate d orbitals Fe's Mössbauer splittings were mostly 1.6 to 3 times too large."}, "notes": ["The gradients are for atoms at rest. Vzz is the tensor's principal value of largest size. A coupling is the size of eQVzz/h, for the isotope's tabulated quadrupole moment Q (Stone, IAEA, INDC(NDS)-0833, 2021). A site's number counts its element's sites in the structure's order.", "The gradients are those of the magnetic state, whose order, uneven filling of the orbitals or slight distortion can give a site a gradient or an asymmetry that the structure's symmetry forbids. Where it makes a site's atoms differ, the largest is given. An NQR line leaves out the hyperfine field of that order, which would split it.", "Our tests had no ²H, and no ¹⁴N in a molecule. Where water or a CH₃, NH₃ or NH₄ group turns, a measured coupling is an average, and can be far smaller.", "The remaining notes are on the crystal's structure and ground state.", "r²SCAN binds monovalent Cu in oxides too weakly against divalent Cu and the metal, by about 0.1 eV for each Cu atom in our test against measurement. So it makes Cu₂O unstable against CuO and Cu, though the real one is stable.", "Without a U, the gap in r²SCAN+rVV10 of a compound with moments on an open d shell can be several times too narrow.", "r²SCAN+rVV10 can choose the wrong magnetic order, or give one to a crystal that really has none."], "caution": "Some of these results are doubtful; see the notes after them.", "structure": {"cell": {"a": 6.55, "b": 9.272, "c": 11.727, "alpha": 106.52, "beta": 98.76, "gamma": 109.25}, "sites": [["Cu", "2i", 0.2079, 0.1637, 0.3693], ["C", "2i", 0.2283, 0.3955, 0.7284], ["C", "2i", 0.2292, 0.3217, 0.5998], ["C", "2i", 0.2438, 0.274, 0.1572], ["C", "2i", 0.238, 0.5643, 0.7407], ["C", "2i", 0.2444, 0.4362, 0.5386], ["C", "2i", 0.2613, 0.2511, 0.0372], ["C", "2i", 0.2632, 0.0241, 0.1378], ["C", "2i", 0.2695, 0.8668, 0.3851], ["C", "2i", 0.2683, 0.9095, 0.2008], ["C", "2i", 0.2696, 1.0002, 0.0158], ["C", "2i", 0.262, 0.5901, 0.6229], ["C", "2i", 0.2799, 0.7582, 0.1485], ["C", "2i", 0.287, 0.718, 0.3314], ["O", "2i", 0.1596, 0.9559, 0.7001], ["O", "2i", 0.2194, 0.3368, 0.8095], ["O", "2i", 0.2171, 0.1801, 0.5414], ["O", "2i", 0.2311, 0.6646, 0.8326], ["O", "2i", 0.2424, 0.3957, 0.425], ["O", "2i", 0.2941, 0.7194, 0.6032], ["N", "2i", 0.2461, 0.1612, 0.206], ["N", "2i", 0.2596, 0.9602, 0.319], ["N", "2i", 0.2698, 0.1132, 0.9665], ["N", "2i", 0.2889, 0.663, 0.2138], ["H", "2i", 0.2152, 0.0271, 0.7871], ["H", "2i", 0.2239, 0.8727, 0.6883], ["H", "2i", 0.2271, 0.3822, 0.2133], ["H", "2i", 0.2647, 0.343, -0.0033], ["H", "2i", 0.2595, 0.9097, 0.4795], ["H", "2i", 0.2706, 0.8873, 0.9558], ["H", "2i", 0.2802, 0.7124, 0.0522], ["H", "2i", 0.2955, 0.642, 0.3857]], "relaxed_in": "r²SCAN+rVV10", "starting_structure": "a measured one from the Crystallography Open Database"}, "values": {"sites": {"Cu": {"Vzz_1e21_V_per_m2": -13.1, "asymmetry": 0.23, "Vzz_axis": "towards a neighbouring O", "isotope": "63Cu", "quadrupole_coupling_size_MHz": 69.6, "highest_NQR_line_MHz": 35.1}, "C1": {"Vzz_1e21_V_per_m2": 3.71, "asymmetry": 0.14}, "C2": {"Vzz_1e21_V_per_m2": 3.51, "asymmetry": 0.81}, "C3": {"Vzz_1e21_V_per_m2": 3.33, "asymmetry": 0.93}, "C4": {"Vzz_1e21_V_per_m2": 4.13, "asymmetry": 0.23}, "C5": {"Vzz_1e21_V_per_m2": 3.26, "asymmetry": 0.95}, "C6": {"Vzz_1e21_V_per_m2": 3.55, "asymmetry": 0.75}, "C7": {"Vzz_1e21_V_per_m2": -2.27, "asymmetry": 0.97}, "C8": {"Vzz_1e21_V_per_m2": 3.28, "asymmetry": 0.87}, "C9": {"Vzz_1e21_V_per_m2": -2.13, "asymmetry": 0.83}, "C10": {"Vzz_1e21_V_per_m2": 3.27, "asymmetry": 0.71}, "C11": {"Vzz_1e21_V_per_m2": 3.64, "asymmetry": 0.39}, "C12": {"Vzz_1e21_V_per_m2": 3.28, "asymmetry": 0.59}, "C13": {"Vzz_1e21_V_per_m2": 3.55, "asymmetry": 0.6}, "O1": {"Vzz_1e21_V_per_m2": -12.8, "asymmetry": 0.82, "isotope": "17O", "quadrupole_coupling_size_MHz": 7.95, "highest_NQR_line_MHz": 2.17}, "O2": {"Vzz_1e21_V_per_m2": -16.7, "asymmetry": 0.14, "isotope": "17O", "quadrupole_coupling_size_MHz": 10.4, "highest_NQR_line_MHz": 3.1}, "O3": {"Vzz_1e21_V_per_m2": -10.3, "asymmetry": 0.79, "isotope": "17O", "quadrupole_coupling_size_MHz": 6.38, "highest_NQR_line_MHz": 1.75}, "O4": {"Vzz_1e21_V_per_m2": -16.2, "asymmetry": 0.12, "isotope": "17O", "quadrupole_coupling_size_MHz": 10.0, "highest_NQR_line_MHz": 2.99}, "O5": {"Vzz_1e21_V_per_m2": 9.77, "asymmetry": 0.87, "isotope": "17O", "quadrupole_coupling_size_MHz": 6.05, "highest_NQR_line_MHz": 1.63}, "O6": {"Vzz_1e21_V_per_m2": -14.8, "asymmetry": 0.15, "isotope": "17O", "quadrupole_coupling_size_MHz": 9.16, "highest_NQR_line_MHz": 2.74}, "N1": {"Vzz_1e21_V_per_m2": -6.55, "asymmetry": 0.29, "isotope": "14N", "quadrupole_coupling_size_MHz": 3.24, "highest_NQR_line_MHz": 2.67}, "N2": {"Vzz_1e21_V_per_m2": -6.39, "asymmetry": 0.29, "isotope": "14N", "quadrupole_coupling_size_MHz": 3.16, "highest_NQR_line_MHz": 2.6}, "N3": {"Vzz_1e21_V_per_m2": -10.1, "asymmetry": 0.47, "isotope": "14N", "quadrupole_coupling_size_MHz": 5.0, "highest_NQR_line_MHz": 4.34}, "N4": {"Vzz_1e21_V_per_m2": -10.8, "asymmetry": 0.47, "isotope": "14N", "quadrupole_coupling_size_MHz": 5.33, "highest_NQR_line_MHz": 4.62}, "H1": {"Vzz_1e21_V_per_m2": 3.58, "asymmetry": 0.11, "isotope": "2H", "quadrupole_coupling_size_MHz": 0.247, "highest_NQR_line_MHz": 0.192}, "H2": {"Vzz_1e21_V_per_m2": 3.37, "asymmetry": 0.12, "isotope": "2H", "quadrupole_coupling_size_MHz": 0.233, "highest_NQR_line_MHz": 0.182}, "H3": {"Vzz_1e21_V_per_m2": 2.77, "asymmetry": 0.05, "isotope": "2H", "quadrupole_coupling_size_MHz": 0.191, "highest_NQR_line_MHz": 0.146}, "H4": {"Vzz_1e21_V_per_m2": 2.68, "asymmetry": 0.05, "isotope": "2H", "quadrupole_coupling_size_MHz": 0.185, "highest_NQR_line_MHz": 0.141}, "H5": {"Vzz_1e21_V_per_m2": 2.69, "asymmetry": 0.05, "isotope": "2H", "quadrupole_coupling_size_MHz": 0.186, "highest_NQR_line_MHz": 0.142}, "H6": {"Vzz_1e21_V_per_m2": 2.57, "asymmetry": 0.08, "isotope": "2H", "quadrupole_coupling_size_MHz": 0.178, "highest_NQR_line_MHz": 0.137}, "H7": {"Vzz_1e21_V_per_m2": 2.64, "asymmetry": 0.09, "isotope": "2H", "quadrupole_coupling_size_MHz": 0.183, "highest_NQR_line_MHz": 0.141}, "H8": {"Vzz_1e21_V_per_m2": 2.68, "asymmetry": 0.05, "isotope": "2H", "quadrupole_coupling_size_MHz": 0.185, "highest_NQR_line_MHz": 0.141}}}, "ground_state": {"method": "r²SCAN+rVV10", "program": "dft", "energy_above_hull_meV_per_atom": 290, "magnetic_order": "ferromagnetic", "kind_of_order_is_decided_in_this_method": false}, "notes_on_the_results": {"notes": ["By Löwdin's projections, Cu's d orbitals hold 9.29 electrons, and dxy + dx²−y² − (dxz + dyz)/2 − dz² is −0.55, with z along the axis of Vzz. These counts move charge from anions to cations, so they compare only between sites with like neighbours, and to about 0.03 electron. A positive imbalance makes Vzz more positive, but uneven p orbitals, which aren't counted, often outweigh it.", "Where the asymmetry is near 1, Vzz's sign and axis say little.", "The remaining notes are on the crystal's structure and ground state.", "Its volume ends 5% smaller than in the measured structure from which it began. The calculation leaves out thermal and zero-point expansion.", "The magnetic order is undecided, since the lowest states are too close to rank with confidence."]}, "run_times": {"this_property": ["r²SCAN+rVV10 single point with electric field gradients (64 atoms, 72 k-points, spin-polarised): 2.2 min on 16 vCPUs (Intel Xeon).", "r²SCAN+rVV10 single point (64 atoms, 72 k-points, spin-polarised): 3.4 min on 16 vCPUs (Intel Xeon).", "Together these used 90 vCPU-minutes."]}}